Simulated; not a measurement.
{"material": "NbB₂ on InAs(001)", "family": "semiconductors under one contact", "design": {"semiconductor": "InAs", "face": "(001)", "contact": "NbB2"}, "name": "NbB₂ on InAs(001)", "semiconductor": "InAs", "semiconductor_face": "(001)", "contact": "NbB2", "contact_structure": "AlB₂ type", "contact_space_group": "P6/mmm", "spin": "none, so any magnetic order is left out", "terminating_element": null, "segregated_element": null, "method": "Periodic cells of alternating semiconductor and contact, each with two interfaces and its own orientation of the contact, which takes the strain. The learned potential PET-MAD chose each cell's endings and arrangement. Our DFT code then relaxed all but the semiconductor's middle in r²SCAN (PAW, 480 eV). A barrier joins r²SCAN's Fermi level to the bulk's HSE06 band edges through the electrostatic potential in that middle, with spin–orbit coupling in the valence edge. It and the interface energy are means of the cell's two interfaces. The interface energy is against the bulk semiconductor and the strained contact, whose strain energy is the learned potential's, at the chemical potentials given, which are in the middle of any range that is left free, and against the pure element for any added atoms. That with no reservoir has each cell at the potentials that favour it least, of those that the two crystals allow. A relaxation has settled once its forces are under 0.12 eV/Å and the next step promises under 0.03 eV, or once they are under 0.35 eV/Å and two steps have gained under 0.03 eV.", "check_against_measurements": {"summary": "The calculated electron barriers were compared with 84 published values, for cleanly laid metals and a few silicides on 16 semiconductors, and their difference between two semiconductors under one contact was 0.42 eV off (root mean square), or 0.38 eV without two partly finished cases. Diamond, SiC, GaN and ZnO were then set aside, as their barriers had been 0.6 to 1.2 eV off in separate checks of changing the contact, and on the other eleven it was 0.30 eV off, against 0.58 eV for predicting none, with barriers that were 0.16 eV too low on average, and nearly 0.4 eV on ZnS, ZnTe and CdTe. The difference between two contacts on one III–V crystal was worse than predicting none, and so was that between two nitrides or other such compounds on Si or Ge. On Ge, counting a later comparison, six of the seven contacts that were calculated under 0.35 eV measure 0.49 to 0.60. The ordered alloys, InAs, GaSb, AlSb, AlP, BP, BAs, BeTe, CdSe, the polar faces of CdS, compound contacts on any of these but Si and Ge, hole barriers, interface energies and the effect of changing the face are unchecked.", "properties": {"electron barrier": {"bar": "missed, with an error in a change of 0.42 eV, against a bar of 0.40 and 1.50 for predicting no change, once two partly finished cases are counted", "least_change_taken_as_resolved": "0.45 eV"}}, "failed": {"a barrier's change between two contacts on one III–V crystal": "an error in a change of 0.22 eV, against a bar of 0.40 and 0.17 for predicting no change", "a barrier's change between two nitrides or other such compounds on Si or Ge": "an error in a change of 0.36 eV, against a bar of 0.40 and 0.26 for predicting no change"}}, "notes": ["arsenic's chemical potential is against its layers as r²SCAN relaxed them, which lie much further apart than in grey arsenic", "every interface is clean and at 0 K; the search lets the outer 3 to 4 Å of each crystal mix, which for a reactive metal can take up most or all of the contact, as that may be only 11 Å thick", "the search is short and can miss the lowest arrangement, and the barriers have no image lowering or band bending", "the k-mesh is shifted to leave out the zone's centre, so states at a band's very edge aren't sampled; a negative barrier means that the Fermi level lies in the band, and its size is rough", "VASP supplied the band edges' small steps from the k-mesh to the true extrema, and the spin–orbit shift"], "caution": "Some of these results are doubtful; see the notes after them.", "electron_barrier_eV": -0.55, "hole_barrier_eV": 0.8, "hse06_band_gap_eV": 0.25, "interface_energy_J_per_m2": 1.51, "interface_energy_with_no_reservoir_J_per_m2": 2.15, "values_are": "means over the cells", "cells_without_a_result": 0, "barrier_standard_error_eV": 0.09, "barrier_standard_error_is": "from the difference between a cell's two interfaces", "chemical_potentials_against_the_elements_eV": {"In": -0.39, "As": -0.39, "Nb": -1.13, "B": -0.57}, "cells": [{"contact_face": "(10-10)", "contact_strains_percent": [3.8, -3.1], "area_angstrom2": 93.3, "formula": "As45B88In40Nb54", "electron_barrier_eV": -0.46, "hole_barrier_eV": 0.71, "interface_energy_J_per_m2": 1.22, "k_mesh": [4, 4, 1], "largest_force_eV_per_angstrom": 0.048, "relaxation_settled": true, "thickest_mixed_layer_angstrom": 0.0, "contact_atoms": 142, "contact_atoms_over_3.6_angstrom_from_the_semiconductors": 101, "structure_from_the_learned_potential": {"lattice_angstrom": [[4.319, 8.638, 0.0], [-8.638, 4.319, 0.0], [4.979, -0.55, 40.7]], "species": ["Nb", "Nb", "Nb", "Nb", "Nb", "Nb", "Nb", "Nb", "Nb", "B", "B", "B", "B", "B", "B", "B", "B", "B", "B", "B", "B", "B", "B", "B", "B", "B", "Nb", "Nb", "Nb", "Nb", "Nb", "Nb", "Nb", "Nb", "Nb", "As", "As", "As", "As", "As", "In", "In", "In", "In", "In", "As", "As", "As", "As", "As", "In", "In", "In", "In", "In", "As", "As", "As", "As", "As", "In", "In", "In", "In", "In", "As", "As", "As", "As", "As", "In", "In", "In", "In", "In", "As", "As", "As", "As", "As", "In", "In", "In", "In", "In", "As", "As", "As", "As", "As", "In", "In", "In", "In", "In", "As", "As", "As", "As", "As", "In", "In", "In", "In", "In", "As", "As", "As", "As", "As", "In", "In", "In", "In", "In", "As", "As", "As", "As", "As", "Nb", "Nb", "Nb", "Nb", "Nb", "Nb", "Nb", "Nb", "Nb", "B", "B", "B", "B", "B", "B", "B", "B", "B", "B", "B", "B", "B", "B", "B", "B", "B", "Nb", "Nb", "Nb", "Nb", "Nb", "Nb", "Nb", "Nb", "Nb", "B", "B", "B", "B", "B", "B", "B", "B", "B", "B", "B", "B", "B", "B", "B", "B", "B", "B", "Nb", "Nb", "Nb", "Nb", "Nb", "Nb", "Nb", "Nb", "Nb", "B", "B", "B", "B", "B", "B", "B", "B", "B", "B", "B", "B", "B", "B", "B", "B", "B", "B", "Nb", "Nb", "Nb", "Nb", "Nb", "Nb", "Nb", "Nb", "Nb", "B", "B", "B", "B", "B", "B", "B", "B", "B", "B", "B", "B", "B", "B", "B", "B", "B", "B"], "cartesian_positions_angstrom": [[-2.285, 2.53, -17.129], [-0.846, 5.387, -17.116], [-3.74, 6.838, -17.113], [-6.605, 8.284, -17.112], [-8.038, 5.397, -17.11], [-5.165, 3.981, -17.11], [-5.161, 11.153, -17.108], [0.57, 8.288, -17.112], [-2.267, 9.706, -17.109], [-1.608, 7.502, -16.235], [-0.105, 10.497, -16.227], [2.739, 9.001, -16.226], [1.305, 6.131, -16.224], [-2.987, 11.867, -16.224], [-0.132, 3.235, -16.226], [-4.436, 8.995, -16.207], [-3.01, 4.686, -16.206], [-5.884, 6.127, -16.198], [-3.686, 10.408, -15.374], [-0.846, 1.801, -15.374], [-3.726, 3.266, -15.359], [0.583, 4.681, -15.345], [-2.29, 6.099, -15.308], [1.993, 7.582, -15.297], [-5.165, 7.585, -15.278], [-6.596, 4.678, -15.264], [-4.444, 12.562, -14.56], [-0.155, 6.854, -14.539], [-1.575, 3.903, -14.522], [1.311, 9.773, -14.52], [-5.898, 9.765, -14.511], [-7.329, 6.853, -14.506], [-3.0, 8.244, -14.505], [-1.552, 11.148, -14.508], [-4.432, 5.467, -14.462], [-0.772, 8.921, -13.132], [0.523, 4.714, -13.12], [-3.796, 10.43, -13.03], [-0.701, 1.631, -13.012], [-3.843, 3.331, -13.005], [-2.836, 6.57, -11.898], [-6.18, 6.416, -11.807], [2.264, 6.462, -11.647], [-1.907, 10.694, -11.08], [-2.303, 2.256, -10.941], [-6.394, 8.567, -10.078], [-6.42, 4.418, -9.976], [-2.131, 4.645, -9.962], [-2.241, 8.401, -9.876], [2.082, 8.503, -9.894], [0.094, 4.33, -8.494], [-8.616, 4.319, -8.421], [-4.283, 4.367, -8.373], [-4.382, 8.643, -8.362], [-0.081, 8.531, -8.329], [0.004, 10.78, -6.922], [-4.327, 6.494, -6.844], [-4.318, 10.812, -6.885], [-0.006, 2.18, -6.934], [0.013, 6.395, -6.849], [2.16, 6.478, -5.344], [-2.16, 2.16, -5.344], [-2.16, 6.478, -5.344], [-2.16, 10.797, -5.344], [-6.478, 6.478, -5.344], [2.16, 8.638, -3.818], [-2.16, 4.319, -3.818], [-2.16, 8.638, -3.818], [-6.478, 4.319, -3.818], [2.16, 4.319, -3.818], [-4.319, 8.638, -2.29], [0.0, 0.0, -2.29], [0.0, 4.319, -2.29], [0.0, 8.638, -2.29], [-4.319, 4.319, -2.29], [-4.319, 10.797, -0.764], [0.0, 2.16, -0.764], [0.0, 6.478, -0.764], [-4.319, 2.16, -0.764], [-4.319, 6.478, -0.764], [-2.16, 6.478, 0.764], [-2.16, 10.797, 0.764], [-6.478, 6.478, 0.764], [2.16, 6.478, 0.764], [-2.16, 2.16, 0.764], [-2.16, 8.638, 2.29], [-6.478, 4.319, 2.29], [2.16, 4.319, 2.29], [2.16, 8.638, 2.29], [-2.16, 4.319, 2.29], [0.0, 4.319, 3.818], [0.0, 8.638, 3.818], [-4.319, 4.319, 3.818], [-4.319, 8.638, 3.818], [4.319, 8.638, 3.818], [0.0, 6.478, 5.344], [-4.319, 2.16, 5.344], [-4.319, 6.478, 5.344], [-4.319, 10.797, 5.344], [0.0, 2.16, 5.344], [-6.474, 6.467, 6.85], [2.135, 6.518, 6.834], [-2.173, 2.276, 6.89], [-2.163, 6.479, 6.867], [-2.122, 10.698, 6.83], [2.015, 4.34, 8.369], [1.867, 8.687, 8.392], [-6.366, 4.236, 8.362], [-2.025, 8.611, 8.454], [-2.078, 4.401, 8.519], [4.211, 8.463, 9.447], [-4.378, 8.88, 9.657], [-4.275, 4.344, 10.097], [0.086, 4.623, 10.222], [-0.003, 7.92, 10.311], [-3.764, 6.898, 11.419], [0.711, 1.419, 11.45], [-2.23, 9.96, 11.52], [-2.349, 2.642, 11.531], [3.32, 6.932, 11.546], [1.172, 6.246, 12.864], [-4.494, 9.119, 12.874], [-1.643, 7.726, 12.919], [-0.185, 3.433, 12.936], [-3.116, 4.826, 12.944], [2.748, 9.17, 12.945], [-3.09, 12.092, 12.954], [-0.172, 10.609, 12.97], [-5.909, 6.286, 12.983], [1.973, 4.128, 13.698], [0.578, 8.423, 13.696], [-0.938, 5.567, 13.71], [-5.232, 4.123, 13.727], [-2.386, 9.902, 13.748], [-2.334, 2.682, 13.768], [0.544, 1.279, 13.792], [-3.778, 7.006, 13.796], [2.653, 5.518, 14.606], [-0.182, 7.002, 14.617], [-3.073, 8.454, 14.629], [-1.637, 4.129, 14.639], [1.259, 2.7, 14.642], [-1.64, 11.332, 14.637], [1.27, 9.866, 14.635], [-4.498, 5.556, 14.664], [4.163, 8.504, 14.655], [-3.814, 10.614, 15.505], [1.989, 7.705, 15.506], [-0.909, 9.159, 15.507], [0.523, 4.855, 15.529], [-2.344, 6.296, 15.538], [-3.782, 3.402, 15.542], [-6.661, 4.859, 15.548], [-5.219, 7.73, 15.541], [-0.906, 1.977, 15.55], [-3.066, 8.461, 16.429], [-0.18, 7.011, 16.417], [2.685, 5.562, 16.406], [-4.501, 5.561, 16.453], [-1.633, 4.131, 16.441], [1.254, 2.699, 16.443], [-1.636, 11.321, 16.43], [1.254, 9.873, 16.428], [4.13, 8.447, 16.434], [-3.783, 7.01, 17.336], [-0.908, 5.573, 17.332], [1.969, 4.134, 17.331], [-5.227, 4.122, 17.341], [-2.351, 2.685, 17.34], [0.533, 1.251, 17.341], [-2.358, 9.894, 17.314], [0.544, 8.439, 17.309], [3.407, 7.004, 17.314], [-3.063, 4.85, 18.234], [-0.187, 3.414, 18.229], [-5.943, 6.294, 18.23], [-0.188, 10.602, 18.222], [2.696, 9.162, 18.218], [-3.074, 12.046, 18.218], [-1.621, 7.734, 18.218], [1.259, 6.291, 18.21], [-4.51, 9.177, 18.213], [-3.784, 7.013, 19.112], [-0.905, 5.573, 19.11], [1.97, 4.132, 19.11], [-5.23, 4.123, 19.117], [-2.348, 2.683, 19.117], [0.533, 1.252, 19.117], [-2.35, 9.89, 19.107], [0.536, 8.446, 19.105], [3.409, 7.006, 19.105], [-4.508, 5.566, 20.009], [-1.627, 4.127, 20.01], [1.251, 2.693, 20.008], [-1.632, 11.326, 20.01], [1.254, 9.882, 20.008], [4.13, 8.447, 20.009], [-3.066, 8.453, 20.001], [-0.184, 7.012, 20.002], [2.689, 5.568, 20.002], [-3.785, 3.405, 20.896], [-0.903, 1.968, 20.899], [-6.672, 4.85, 20.899], [-0.903, 9.171, 20.89], [1.978, 7.728, 20.896], [-3.792, 10.613, 20.895], [-2.341, 6.292, 20.886], [0.531, 4.856, 20.891], [-5.224, 7.732, 20.887], [-4.503, 5.564, 21.785], [-1.627, 4.131, 21.786], [1.248, 2.695, 21.784], [-1.639, 11.331, 21.8], [1.263, 9.879, 21.8], [4.131, 8.446, 21.794], [-3.062, 8.452, 21.782], [-0.188, 7.013, 21.785], [2.689, 5.569, 21.784], [-5.233, 4.124, 22.684], [-2.34, 2.685, 22.685], [0.531, 1.257, 22.689], [-2.35, 9.893, 22.686], [0.537, 8.446, 22.688], [3.405, 6.998, 22.689], [-3.779, 7.006, 22.674], [-0.912, 5.575, 22.693], [1.969, 4.136, 22.684]]}, "structure_relaxed_in_r2scan": {"lattice_angstrom": [[4.319, 8.638, 0.0], [-8.638, 4.319, 0.0], [4.981, -0.562, 40.77]], "species": ["Nb", "Nb", "Nb", "Nb", "Nb", "Nb", "Nb", "Nb", "Nb", "B", "B", "B", "B", "B", "B", "B", "B", "B", "B", "B", "B", "B", "B", "B", "B", "B", "Nb", "Nb", "Nb", "Nb", "Nb", "Nb", "Nb", "Nb", "Nb", "As", "As", "As", "As", "As", "In", "In", "In", "In", "In", "As", "As", "As", "As", "As", "In", "In", "In", "In", "In", "As", "As", "As", "As", "As", "In", "In", "In", "In", "In", "As", "As", "As", "As", "As", "In", "In", "In", "In", "In", "As", "As", "As", "As", "As", "In", "In", "In", "In", "In", "As", "As", "As", "As", "As", "In", "In", "In", "In", "In", "As", "As", "As", "As", "As", "In", "In", "In", "In", "In", "As", "As", "As", "As", "As", "In", "In", "In", "In", "In", "As", "As", "As", "As", "As", "Nb", "Nb", "Nb", "Nb", "Nb", "Nb", "Nb", "Nb", "Nb", "B", "B", "B", "B", "B", "B", "B", "B", "B", "B", "B", "B", "B", "B", "B", "B", "B", "Nb", "Nb", "Nb", "Nb", "Nb", "Nb", "Nb", "Nb", "Nb", "B", "B", "B", "B", "B", "B", "B", "B", "B", "B", "B", "B", "B", "B", "B", "B", "B", "B", "Nb", "Nb", "Nb", "Nb", "Nb", "Nb", "Nb", "Nb", "Nb", "B", "B", "B", "B", "B", "B", "B", "B", "B", "B", "B", "B", "B", "B", "B", "B", "B", "B", "Nb", "Nb", "Nb", "Nb", "Nb", "Nb", "Nb", "Nb", "Nb", "B", "B", "B", "B", "B", "B", "B", "B", "B", "B", "B", "B", "B", "B", "B", "B", "B", "B"], "cartesian_positions_angstrom": [[-2.291, 2.547, -17.176], [-0.866, 5.398, -17.166], [-3.744, 6.856, -17.142], [-6.61, 8.285, -17.171], [-8.029, 5.416, -17.159], [-5.178, 3.987, -17.155], [-5.174, 11.166, -17.16], [0.59, 8.298, -17.152], [-2.256, 9.718, -17.165], [-1.606, 7.536, -16.257], [-0.128, 10.493, -16.235], [2.736, 9.008, -16.246], [1.303, 6.137, -16.258], [-2.985, 11.884, -16.255], [-0.141, 3.254, -16.259], [-4.449, 9.008, -16.252], [-3.023, 4.706, -16.221], [-5.89, 6.137, -16.199], [-3.682, 10.419, -15.418], [-0.842, 1.821, -15.396], [-3.734, 3.278, -15.379], [0.585, 4.681, -15.378], [-2.297, 6.121, -15.316], [1.982, 7.588, -15.306], [-5.176, 7.59, -15.275], [-6.597, 4.693, -15.286], [-4.447, 12.58, -14.605], [-0.171, 6.859, -14.588], [-1.574, 3.921, -14.539], [1.304, 9.794, -14.533], [-5.897, 9.764, -14.573], [-7.365, 6.875, -14.509], [-3.019, 8.292, -14.538], [-1.565, 11.168, -14.514], [-4.439, 5.458, -14.458], [-0.785, 8.901, -13.178], [0.565, 4.803, -13.107], [-3.926, 10.498, -12.952], [-0.734, 1.605, -13.029], [-3.87, 3.337, -12.978], [-2.904, 6.649, -11.878], [-6.182, 6.327, -11.874], [2.445, 6.28, -11.382], [-1.853, 10.741, -11.193], [-2.287, 2.287, -10.973], [-6.392, 8.378, -9.968], [-6.45, 4.416, -9.963], [-2.126, 4.673, -9.952], [-2.204, 8.467, -9.889], [2.094, 8.506, -9.909], [0.062, 4.32, -8.461], [-8.621, 4.32, -8.429], [-4.289, 4.374, -8.404], [-4.315, 8.637, -8.347], [-0.063, 8.541, -8.346], [0.003, 10.793, -6.913], [-4.321, 6.482, -6.825], [-4.322, 10.816, -6.87], [-0.013, 2.167, -6.901], [0.014, 6.41, -6.837], [2.16, 6.478, -5.344], [-2.16, 2.16, -5.344], [-2.16, 6.478, -5.344], [-2.16, 10.797, -5.344], [-6.478, 6.478, -5.344], [2.16, 8.638, -3.818], [-2.16, 4.319, -3.818], [-2.16, 8.638, -3.818], [-6.478, 4.319, -3.818], [2.16, 4.319, -3.818], [-4.319, 8.638, -2.29], [0.0, 0.0, -2.29], [0.0, 4.319, -2.29], [0.0, 8.638, -2.29], [-4.319, 4.319, -2.29], [-4.319, 10.797, -0.764], [0.0, 2.16, -0.764], [0.0, 6.478, -0.764], [-4.319, 2.16, -0.764], [-4.319, 6.478, -0.764], [-2.16, 6.478, 0.764], [-2.16, 10.797, 0.764], [-6.478, 6.478, 0.764], [2.16, 6.478, 0.764], [-2.16, 2.16, 0.764], [-2.16, 8.638, 2.29], [-6.478, 4.319, 2.29], [2.16, 4.319, 2.29], [2.16, 8.638, 2.29], [-2.16, 4.319, 2.29], [0.0, 4.319, 3.818], [0.0, 8.638, 3.818], [-4.319, 4.319, 3.818], [-4.319, 8.638, 3.818], [4.319, 8.638, 3.818], [0.0, 6.478, 5.344], [-4.319, 2.16, 5.344], [-4.319, 6.478, 5.344], [-4.319, 10.797, 5.344], [0.0, 2.16, 5.344], [-6.472, 6.45, 6.871], [2.135, 6.518, 6.856], [-2.169, 2.244, 6.897], [-2.169, 6.469, 6.864], [-2.12, 10.716, 6.843], [2.043, 4.324, 8.353], [1.83, 8.681, 8.395], [-6.37, 4.236, 8.396], [-2.024, 8.599, 8.407], [-1.983, 4.382, 8.478], [4.174, 8.451, 9.468], [-4.352, 8.898, 9.656], [-4.184, 4.426, 10.012], [0.164, 4.607, 10.262], [-0.076, 7.804, 10.286], [-3.842, 6.909, 11.437], [0.744, 1.424, 11.415], [-2.229, 9.97, 11.504], [-2.392, 2.633, 11.527], [3.321, 6.945, 11.547], [1.162, 6.222, 12.857], [-4.496, 9.135, 12.873], [-1.671, 7.737, 12.921], [-0.196, 3.415, 12.921], [-3.114, 4.823, 12.944], [2.743, 9.183, 12.94], [-3.061, 12.11, 12.956], [-0.189, 10.61, 12.998], [-5.938, 6.281, 13.003], [1.964, 4.123, 13.7], [0.564, 8.425, 13.692], [-0.953, 5.566, 13.674], [-5.217, 4.134, 13.714], [-2.401, 9.898, 13.749], [-2.339, 2.692, 13.781], [0.514, 1.286, 13.792], [-3.784, 7.004, 13.809], [2.654, 5.54, 14.597], [-0.195, 7.007, 14.6], [-3.074, 8.448, 14.635], [-1.64, 4.136, 14.636], [1.248, 2.702, 14.648], [-1.632, 11.341, 14.644], [1.266, 9.871, 14.638], [-4.498, 5.562, 14.661], [4.152, 8.481, 14.644], [-3.811, 10.619, 15.528], [1.974, 7.719, 15.521], [-0.92, 9.163, 15.536], [0.517, 4.847, 15.527], [-2.344, 6.289, 15.58], [-3.789, 3.41, 15.564], [-6.659, 4.857, 15.561], [-5.222, 7.745, 15.56], [-0.916, 1.972, 15.583], [-3.075, 8.457, 16.443], [-0.187, 7.007, 16.421], [2.685, 5.574, 16.412], [-4.504, 5.566, 16.462], [-1.638, 4.137, 16.45], [1.247, 2.7, 16.45], [-1.637, 11.333, 16.443], [1.251, 9.882, 16.442], [4.127, 8.448, 16.436], [-3.784, 7.013, 17.345], [-0.912, 5.573, 17.34], [1.965, 4.135, 17.338], [-5.227, 4.127, 17.349], [-2.35, 2.687, 17.351], [0.528, 1.255, 17.351], [-2.375, 9.9, 17.322], [0.547, 8.437, 17.313], [3.405, 7.007, 17.328], [-3.07, 4.842, 18.257], [-0.191, 3.421, 18.244], [-5.946, 6.295, 18.247], [-0.202, 10.604, 18.241], [2.691, 9.169, 18.24], [-3.072, 12.052, 18.245], [-1.618, 7.733, 18.243], [1.252, 6.289, 18.237], [-4.52, 9.171, 18.233], [-3.781, 7.016, 19.127], [-0.911, 5.574, 19.126], [1.969, 4.134, 19.122], [-5.23, 4.125, 19.13], [-2.349, 2.686, 19.128], [0.526, 1.251, 19.128], [-2.357, 9.889, 19.121], [0.535, 8.448, 19.123], [3.404, 7.013, 19.119], [-4.508, 5.574, 20.036], [-1.63, 4.128, 20.036], [1.245, 2.693, 20.036], [-1.636, 11.33, 20.038], [1.252, 9.88, 20.036], [4.128, 8.451, 20.035], [-3.071, 8.454, 20.026], [-0.189, 7.018, 20.032], [2.689, 5.57, 20.027], [-3.789, 3.406, 20.919], [-0.899, 1.973, 20.922], [-6.675, 4.855, 20.913], [-0.908, 9.178, 20.915], [1.974, 7.725, 20.919], [-3.797, 10.608, 20.916], [-2.346, 6.291, 20.907], [0.528, 4.855, 20.918], [-5.233, 7.735, 20.914], [-4.507, 5.569, 21.816], [-1.628, 4.133, 21.822], [1.249, 2.698, 21.818], [-1.647, 11.339, 21.835], [1.267, 9.879, 21.833], [4.134, 8.45, 21.82], [-3.068, 8.447, 21.812], [-0.19, 7.011, 21.82], [2.681, 5.569, 21.818], [-5.237, 4.134, 22.716], [-2.338, 2.692, 22.715], [0.533, 1.256, 22.728], [-2.354, 9.89, 22.715], [0.53, 8.443, 22.715], [3.406, 7.005, 22.727], [-3.787, 7.008, 22.705], [-0.912, 5.572, 22.73], [1.972, 4.134, 22.72]]}}, {"contact_face": "(10-11)", "contact_strains_percent": [4.4, 1.1], "area_angstrom2": 111.9, "formula": "As48B96In42Nb48", "electron_barrier_eV": -0.56, "hole_barrier_eV": 0.81, "interface_energy_J_per_m2": 1.6, "rough_electron_barriers_at_the_semiconductors_upper_and_lower_faces_from_the_field_in_its_middle_eV": [-0.46, -0.65], "k_mesh": [4, 2, 1], "largest_force_eV_per_angstrom": 0.028, "relaxation_settled": true, "thickest_mixed_layer_angstrom": 0.0, "contact_atoms": 144, "contact_atoms_over_3.6_angstrom_from_the_semiconductors": 96, "structure_from_the_learned_potential": {"lattice_angstrom": [[8.638, 0.0, 0.0], [0.0, 12.957, 0.0], [-0.882, 6.419, 35.289]], "species": ["B", "B", "B", "B", "B", "B", "B", "B", "Nb", "Nb", "Nb", "Nb", "Nb", "Nb", "Nb", "Nb", "B", "B", "B", "B", "B", "B", "B", "B", "B", "B", "B", "B", "B", "B", "B", "B", "Nb", "Nb", "Nb", "Nb", "Nb", "Nb", "Nb", "Nb", "B", "B", "B", "B", "B", "B", "B", "B", "As", "As", "As", "As", "As", "As", "As", "As", "In", "In", "In", "In", "In", "In", "As", "As", "As", "As", "As", "As", "In", "In", "In", "In", "In", "In", "As", "As", "As", "As", "As", "As", "In", "In", "In", "In", "In", "In", "As", "As", "As", "As", "As", "As", "In", "In", "In", "In", "In", "In", "As", "As", "As", "As", "As", "As", "In", "In", "In", "In", "In", "In", "As", "As", "As", "As", "As", "As", "In", "In", "In", "In", "In", "In", "As", "As", "As", "As", "As", "As", "In", "In", "In", "In", "In", "In", "As", "As", "As", "As", "B", "B", "B", "B", "B", "B", "B", "B", "Nb", "Nb", "Nb", "Nb", "Nb", "Nb", "Nb", "Nb", "B", "B", "B", "B", "B", "B", "B", "B", "B", "B", "B", "B", "B", "B", "B", "B", "Nb", "Nb", "Nb", "Nb", "Nb", "Nb", "Nb", "Nb", "B", "B", "B", "B", "B", "B", "B", "B", "B", "B", "B", "B", "B", "B", "B", "B", "Nb", "Nb", "Nb", "Nb", "Nb", "Nb", "Nb", "Nb", "B", "B", "B", "B", "B", "B", "B", "B", "B", "B", "B", "B", "B", "B", "B", "B", "Nb", "Nb", "Nb", "Nb", "Nb", "Nb", "Nb", "Nb", "B", "B", "B", "B", "B", "B", "B", "B"], "cartesian_positions_angstrom": [[5.6, 12.211, -14.48], [1.282, 0.876, -14.478], [5.599, 8.973, -14.477], [1.28, 4.113, -14.475], [1.283, 7.351, -14.471], [5.603, 5.735, -14.468], [5.606, 2.493, -14.464], [1.288, 10.593, -14.464], [3.161, 12.216, -14.125], [3.16, 8.972, -14.123], [7.48, 0.873, -14.124], [7.479, 4.115, -14.123], [7.479, 7.357, -14.118], [3.161, 5.732, -14.115], [3.163, 2.497, -14.113], [7.483, 10.593, -14.114], [5.019, 10.592, -13.789], [0.7, 2.495, -13.787], [0.703, 5.732, -13.781], [5.024, 7.355, -13.78], [0.715, 12.213, -13.779], [5.032, 0.873, -13.78], [0.719, 8.973, -13.772], [5.039, 4.114, -13.769], [3.965, 4.114, -12.324], [8.283, 8.976, -12.325], [8.278, 12.212, -12.32], [3.957, 0.878, -12.316], [3.944, 7.35, -12.301], [8.26, 5.741, -12.299], [3.938, 10.597, -12.301], [8.257, 2.492, -12.298], [5.788, 12.191, -12.136], [1.471, 0.901, -12.134], [5.782, 8.994, -12.133], [1.462, 4.106, -12.129], [1.48, 7.336, -12.122], [5.804, 5.756, -12.116], [5.821, 2.481, -12.101], [1.505, 10.604, -12.1], [7.719, 4.12, -11.734], [3.403, 8.969, -11.732], [3.41, 12.233, -11.727], [7.73, 0.856, -11.722], [7.737, 7.38, -11.701], [3.423, 5.712, -11.692], [3.445, 2.507, -11.676], [7.768, 10.589, -11.675], [6.366, 4.145, -10.052], [2.054, 8.918, -10.05], [6.536, 10.564, -10.051], [2.202, 2.54, -10.044], [2.075, 12.322, -10.032], [6.396, 0.742, -10.024], [2.129, 5.626, -10.02], [6.431, 7.482, -10.016], [4.089, 4.288, -8.48], [8.553, 4.357, -8.46], [8.43, 8.648, -8.459], [4.217, 8.572, -8.439], [8.499, 0.017, -8.419], [4.19, 12.934, -8.411], [4.31, 2.149, -6.887], [4.32, 6.428, -6.882], [4.34, 10.752, -6.912], [0.019, 2.191, -6.908], [0.005, 6.497, -6.886], [-0.011, 10.799, -6.89], [6.478, 10.797, -5.344], [6.478, 2.16, -5.344], [6.478, 6.478, -5.344], [2.16, 10.797, -5.344], [2.16, 2.16, -5.344], [2.16, 6.478, -5.344], [6.478, 0.0, -3.818], [6.478, 4.319, -3.818], [6.478, 8.638, -3.818], [2.16, 0.0, -3.818], [2.16, 4.319, -3.818], [2.16, 8.638, -3.818], [0.0, 8.638, -2.29], [0.0, 0.0, -2.29], [0.0, 4.319, -2.29], [4.319, 8.638, -2.29], [4.319, 0.0, -2.29], [4.319, 4.319, -2.29], [0.0, 10.797, -0.764], [0.0, 2.16, -0.764], [0.0, 6.478, -0.764], [4.319, 10.797, -0.764], [4.319, 2.16, -0.764], [4.319, 6.478, -0.764], [2.16, 6.478, 0.764], [2.16, 10.797, 0.764], [2.16, 2.16, 0.764], [6.478, 6.478, 0.764], [6.478, 10.797, 0.764], [6.478, 2.16, 0.764], [2.16, 8.638, 2.29], [2.16, 0.0, 2.29], [2.16, 4.319, 2.29], [6.478, 8.638, 2.29], [6.478, 0.0, 2.29], [6.478, 4.319, 2.29], [4.319, 4.319, 3.818], [4.319, 8.638, 3.818], [4.319, 0.0, 3.818], [0.0, 4.319, 3.818], [0.0, 8.638, 3.818], [0.0, 0.0, 3.818], [4.319, 6.478, 5.344], [4.319, 10.797, 5.344], [4.319, 2.16, 5.344], [0.0, 6.478, 5.344], [0.0, 10.797, 5.344], [0.0, 2.16, 5.344], [6.484, 2.06, 6.868], [6.481, 6.485, 6.846], [6.471, 10.922, 6.872], [2.152, 2.043, 6.872], [2.162, 6.481, 6.845], [2.164, 10.902, 6.868], [1.886, 4.27, 8.282], [6.201, 8.694, 8.284], [2.445, 8.687, 8.328], [6.768, 4.275, 8.326], [2.126, 12.941, 8.603], [6.45, 0.024, 8.607], [4.331, 4.155, 9.106], [0.009, 8.812, 9.108], [4.257, 12.409, 10.214], [8.582, 0.573, 10.22], [0.01, 3.96, 10.311], [4.326, 9.014, 10.311], [8.353, 10.706, 10.928], [4.034, 2.256, 10.927], [8.329, 6.987, 10.943], [4.015, 5.972, 10.944], [2.737, 2.435, 12.455], [7.056, 10.533, 12.456], [7.059, 7.278, 12.478], [2.742, 5.69, 12.48], [2.831, 12.159, 12.594], [7.15, 0.807, 12.596], [7.142, 4.053, 12.609], [2.824, 8.913, 12.608], [4.751, 4.061, 12.911], [0.432, 8.905, 12.911], [0.371, 2.42, 12.908], [4.69, 10.546, 12.911], [0.437, 12.165, 12.978], [4.756, 0.8, 12.98], [4.725, 7.326, 13.003], [0.407, 5.64, 13.003], [2.271, 10.538, 13.079], [6.59, 2.427, 13.08], [2.235, 4.053, 13.086], [6.554, 8.912, 13.086], [2.245, 0.799, 13.092], [6.564, 12.166, 13.093], [2.253, 7.315, 13.145], [6.572, 5.65, 13.146], [5.474, 2.425, 14.592], [1.154, 10.542, 14.592], [1.165, 4.027, 14.59], [5.484, 8.938, 14.591], [1.16, 0.833, 14.598], [5.48, 12.133, 14.599], [5.471, 5.684, 14.601], [1.152, 7.283, 14.601], [3.032, 2.435, 14.913], [7.351, 10.53, 14.913], [3.023, 5.667, 14.927], [7.342, 7.299, 14.927], [3.023, 12.16, 14.964], [7.342, 0.805, 14.963], [7.34, 4.045, 14.97], [3.021, 8.921, 14.97], [4.894, 4.053, 15.271], [0.575, 8.911, 15.272], [0.582, 2.431, 15.276], [4.901, 10.534, 15.277], [0.585, 12.156, 15.299], [4.904, 0.809, 15.3], [0.588, 5.665, 15.307], [4.907, 7.3, 15.307], [3.766, 0.817, 16.668], [8.085, 12.148, 16.668], [3.764, 4.051, 16.654], [8.089, 2.431, 16.673], [3.765, 7.292, 16.671], [8.084, 5.673, 16.671], [3.77, 10.535, 16.673], [8.083, 8.914, 16.654], [1.33, 4.048, 17.018], [5.645, 2.436, 17.018], [1.328, 7.295, 17.022], [5.647, 5.674, 17.021], [1.326, 10.533, 17.018], [5.649, 8.92, 17.018], [1.33, 0.82, 17.02], [5.649, 12.147, 17.021], [3.208, 2.435, 17.353], [7.53, 0.814, 17.369], [3.208, 5.671, 17.356], [7.53, 4.051, 17.37], [3.211, 8.915, 17.37], [7.527, 7.294, 17.356], [3.211, 12.151, 17.369], [7.527, 10.53, 17.354], [2.094, 2.435, 18.744], [6.412, 0.814, 18.748], [2.092, 5.672, 18.742], [6.412, 4.053, 18.748], [2.093, 8.914, 18.749], [6.411, 7.295, 18.742], [2.093, 12.152, 18.748], [6.412, 10.532, 18.745], [8.294, 5.674, 19.084], [3.976, 4.055, 19.078], [8.294, 8.915, 19.079], [3.975, 7.296, 19.084], [8.294, 12.152, 19.084], [3.977, 10.534, 19.091], [8.296, 2.436, 19.09], [3.975, 0.817, 19.084], [1.535, 4.054, 19.442], [5.854, 2.435, 19.441], [1.536, 7.294, 19.44], [5.855, 5.673, 19.439], [1.535, 10.533, 19.442], [5.854, 8.913, 19.442], [1.536, 0.814, 19.442], [5.854, 12.152, 19.444]]}, "structure_relaxed_in_r2scan": {"lattice_angstrom": [[8.638, 0.0, 0.0], [0.0, 12.957, 0.0], [-0.977, 6.42, 35.236]], "species": ["B", "B", "B", "B", "B", "B", "B", "B", "Nb", "Nb", "Nb", "Nb", "Nb", "Nb", "Nb", "Nb", "B", "B", "B", "B", "B", "B", "B", "B", "B", "B", "B", "B", "B", "B", "B", "B", "Nb", "Nb", "Nb", "Nb", "Nb", "Nb", "Nb", "Nb", "B", "B", "B", "B", "B", "B", "B", "B", "As", "As", "As", "As", "As", "As", "As", "As", "In", "In", "In", "In", "In", "In", "As", "As", "As", "As", "As", "As", "In", "In", "In", "In", "In", "In", "As", "As", "As", "As", "As", "As", "In", "In", "In", "In", "In", "In", "As", "As", "As", "As", "As", "As", "In", "In", "In", "In", "In", "In", "As", "As", "As", "As", "As", "As", "In", "In", "In", "In", "In", "In", "As", "As", "As", "As", "As", "As", "In", "In", "In", "In", "In", "In", "As", "As", "As", "As", "As", "As", "In", "In", "In", "In", "In", "In", "As", "As", "As", "As", "B", "B", "B", "B", "B", "B", "B", "B", "Nb", "Nb", "Nb", "Nb", "Nb", "Nb", "Nb", "Nb", "B", "B", "B", "B", "B", "B", "B", "B", "B", "B", "B", "B", "B", "B", "B", "B", "Nb", "Nb", "Nb", "Nb", "Nb", "Nb", "Nb", "Nb", "B", "B", "B", "B", "B", "B", "B", "B", "B", "B", "B", "B", "B", "B", "B", "B", "Nb", "Nb", "Nb", "Nb", "Nb", "Nb", "Nb", "Nb", "B", "B", "B", "B", "B", "B", "B", "B", "B", "B", "B", "B", "B", "B", "B", "B", "Nb", "Nb", "Nb", "Nb", "Nb", "Nb", "Nb", "Nb", "B", "B", "B", "B", "B", "B", "B", "B"], "cartesian_positions_angstrom": [[5.606, 12.208, -14.454], [1.287, 0.876, -14.455], [5.607, 8.972, -14.446], [1.288, 4.113, -14.443], [1.282, 7.349, -14.452], [5.6, 5.736, -14.451], [5.6, 2.492, -14.454], [1.281, 10.593, -14.455], [3.151, 12.204, -14.108], [3.148, 8.973, -14.098], [7.469, 0.881, -14.109], [7.466, 4.112, -14.095], [7.468, 7.346, -14.103], [3.15, 5.738, -14.102], [3.155, 2.491, -14.102], [7.475, 10.593, -14.103], [5.011, 10.59, -13.74], [0.692, 2.494, -13.74], [0.69, 5.732, -13.74], [5.009, 7.353, -13.744], [0.7, 12.214, -13.752], [5.018, 0.871, -13.751], [0.699, 8.97, -13.747], [5.018, 4.114, -13.744], [3.922, 4.111, -12.311], [8.241, 8.974, -12.313], [8.243, 12.209, -12.31], [3.923, 0.876, -12.307], [3.909, 7.345, -12.294], [8.226, 5.741, -12.29], [3.906, 10.597, -12.282], [8.226, 2.486, -12.282], [5.737, 12.2, -12.112], [1.418, 0.881, -12.113], [5.722, 8.979, -12.094], [1.4, 4.108, -12.087], [1.411, 7.348, -12.114], [5.733, 5.739, -12.111], [5.758, 2.481, -12.101], [1.441, 10.6, -12.104], [7.686, 4.116, -11.706], [3.368, 8.966, -11.708], [3.376, 12.228, -11.709], [7.696, 0.853, -11.705], [7.7, 7.372, -11.678], [3.387, 5.715, -11.669], [3.416, 2.497, -11.65], [7.74, 10.59, -11.648], [6.37, 4.139, -10.003], [2.058, 8.937, -10.002], [6.497, 10.572, -10.031], [2.17, 2.513, -10.024], [2.07, 12.26, -9.994], [6.393, 0.813, -9.991], [2.128, 5.703, -9.991], [6.433, 7.398, -9.986], [4.04, 4.26, -8.503], [8.586, 4.394, -8.495], [8.382, 8.702, -8.49], [4.243, 8.554, -8.469], [8.493, 0.022, -8.452], [4.193, 12.945, -8.451], [4.311, 2.143, -6.87], [4.322, 6.411, -6.876], [4.35, 10.754, -6.919], [0.029, 2.207, -6.915], [0.008, 6.536, -6.885], [-0.01, 10.823, -6.87], [6.478, 10.797, -5.344], [6.478, 2.16, -5.344], [6.478, 6.478, -5.344], [2.16, 10.797, -5.344], [2.16, 2.16, -5.344], [2.16, 6.478, -5.344], [6.478, 0.0, -3.818], [6.478, 4.319, -3.818], [6.478, 8.638, -3.818], [2.16, 0.0, -3.818], [2.16, 4.319, -3.818], [2.16, 8.638, -3.818], [0.0, 8.638, -2.29], [0.0, 0.0, -2.29], [0.0, 4.319, -2.29], [4.319, 8.638, -2.29], [4.319, 0.0, -2.29], [4.319, 4.319, -2.29], [0.0, 10.797, -0.764], [0.0, 2.16, -0.764], [0.0, 6.478, -0.764], [4.319, 10.797, -0.764], [4.319, 2.16, -0.764], [4.319, 6.478, -0.764], [2.16, 6.478, 0.764], [2.16, 10.797, 0.764], [2.16, 2.16, 0.764], [6.478, 6.478, 0.764], [6.478, 10.797, 0.764], [6.478, 2.16, 0.764], [2.16, 8.638, 2.29], [2.16, 0.0, 2.29], [2.16, 4.319, 2.29], [6.478, 8.638, 2.29], [6.478, 0.0, 2.29], [6.478, 4.319, 2.29], [4.319, 4.319, 3.818], [4.319, 8.638, 3.818], [4.319, 0.0, 3.818], [0.0, 4.319, 3.818], [0.0, 8.638, 3.818], [0.0, 0.0, 3.818], [4.319, 6.478, 5.344], [4.319, 10.797, 5.344], [4.319, 2.16, 5.344], [0.0, 6.478, 5.344], [0.0, 10.797, 5.344], [0.0, 2.16, 5.344], [6.482, 2.042, 6.89], [6.481, 6.502, 6.871], [6.473, 10.919, 6.91], [2.154, 2.042, 6.911], [2.162, 6.46, 6.871], [2.163, 10.919, 6.89], [1.904, 4.267, 8.338], [6.222, 8.695, 8.338], [2.467, 8.69, 8.314], [6.786, 4.272, 8.314], [2.116, 12.942, 8.639], [6.436, 0.019, 8.638], [4.369, 4.137, 9.166], [0.049, 8.829, 9.166], [4.255, 12.303, 10.257], [8.573, 0.664, 10.257], [-0.021, 3.93, 10.343], [4.297, 9.034, 10.344], [8.388, 10.751, 10.917], [4.068, 2.215, 10.917], [8.356, 6.968, 10.924], [4.037, 5.999, 10.923], [2.768, 2.434, 12.445], [7.086, 10.532, 12.445], [7.091, 7.272, 12.459], [2.772, 5.694, 12.458], [2.877, 12.161, 12.61], [7.196, 0.805, 12.61], [7.182, 4.053, 12.605], [2.863, 8.914, 12.605], [4.821, 4.052, 12.888], [0.502, 8.915, 12.889], [0.436, 2.404, 12.91], [4.755, 10.562, 12.91], [0.507, 12.156, 12.976], [4.826, 0.811, 12.976], [4.804, 7.311, 12.998], [0.485, 5.655, 12.997], [2.324, 10.535, 13.07], [6.643, 2.431, 13.07], [2.278, 4.054, 13.091], [6.597, 8.913, 13.091], [2.289, 0.806, 13.105], [6.608, 12.16, 13.104], [2.305, 7.309, 13.14], [6.624, 5.657, 13.14], [5.502, 2.428, 14.568], [1.183, 10.538, 14.568], [1.196, 4.026, 14.57], [5.515, 8.941, 14.57], [1.194, 0.83, 14.592], [5.513, 12.137, 14.592], [5.5, 5.684, 14.575], [1.181, 7.282, 14.575], [3.038, 2.436, 14.924], [7.356, 10.531, 14.925], [3.046, 5.666, 14.938], [7.365, 7.301, 14.938], [3.061, 12.157, 14.964], [7.38, 0.809, 14.964], [7.382, 4.049, 14.959], [3.064, 8.918, 14.959], [4.904, 4.049, 15.246], [0.585, 8.918, 15.246], [0.599, 2.429, 15.275], [4.918, 10.538, 15.275], [0.598, 12.158, 15.289], [4.917, 0.809, 15.288], [0.599, 5.668, 15.3], [4.918, 7.3, 15.3], [3.759, 0.823, 16.65], [8.078, 12.144, 16.65], [3.761, 4.052, 16.633], [8.084, 2.431, 16.66], [3.757, 7.285, 16.651], [8.076, 5.682, 16.651], [3.766, 10.536, 16.66], [8.08, 8.915, 16.633], [1.31, 4.045, 17.02], [5.636, 2.432, 17.013], [1.322, 7.287, 17.014], [5.642, 5.68, 17.014], [1.317, 10.534, 17.014], [5.63, 8.922, 17.02], [1.318, 0.823, 17.03], [5.636, 12.144, 17.03], [3.179, 2.437, 17.335], [7.503, 0.811, 17.355], [3.188, 5.667, 17.338], [7.504, 4.053, 17.355], [3.184, 8.914, 17.356], [7.507, 7.301, 17.338], [3.184, 12.155, 17.355], [7.498, 10.53, 17.335], [2.033, 2.437, 18.721], [6.354, 0.815, 18.729], [2.035, 5.67, 18.715], [6.359, 4.055, 18.73], [2.04, 8.912, 18.731], [6.353, 7.297, 18.716], [2.035, 12.151, 18.73], [6.351, 10.53, 18.722], [8.21, 5.678, 19.052], [3.892, 4.059, 19.046], [8.211, 8.91, 19.047], [3.89, 7.29, 19.052], [8.206, 12.15, 19.052], [3.891, 10.534, 19.056], [8.211, 2.432, 19.056], [3.886, 0.818, 19.052], [1.453, 4.053, 19.412], [5.773, 2.435, 19.421], [1.458, 7.295, 19.415], [5.777, 5.672, 19.415], [1.454, 10.532, 19.422], [5.771, 8.914, 19.412], [1.451, 0.814, 19.419], [5.77, 12.153, 19.42]]}}, {"contact_face": "(0001)", "contact_strains_percent": [-1.6, -5.3], "area_angstrom2": 93.3, "formula": "As47B96In42Nb57", "electron_barrier_eV": -0.62, "hole_barrier_eV": 0.87, "interface_energy_J_per_m2": 1.62, "rough_electron_barriers_at_the_semiconductors_upper_and_lower_faces_from_the_field_in_its_middle_eV": [-0.29, -0.95], "k_mesh": [4, 2, 1], "largest_force_eV_per_angstrom": 0.134, "relaxation_settled": true, "thickest_mixed_layer_angstrom": 0.0, "contact_atoms": 153, "contact_atoms_over_3.6_angstrom_from_the_semiconductors": 118, "structure_from_the_learned_potential": {"lattice_angstrom": [[4.319, 4.319, 0.0], [-12.957, 8.638, 0.0], [-6.574, 2.229, 41.877]], "species": ["B", "B", "B", "B", "B", "B", "B", "B", "B", "B", "B", "B", "B", "B", "B", "B", "B", "B", "B", "B", "B", "B", "B", "B", "Nb", "Nb", "Nb", "Nb", "Nb", "Nb", "Nb", "Nb", "Nb", "Nb", "Nb", "As", "As", "As", "As", "As", "As", "In", "In", "In", "In", "In", "In", "As", "As", "As", "As", "As", "In", "In", "In", "In", "In", "As", "As", "As", "As", "As", "In", "In", "In", "In", "In", "As", "As", "As", "As", "As", "In", "In", "In", "In", "In", "As", "As", "As", "As", "As", "In", "In", "In", "In", "In", "As", "As", "As", "As", "As", "In", "In", "In", "In", "In", "As", "As", "As", "As", "As", "In", "In", "In", "In", "In", "As", "As", "As", "As", "As", "In", "In", "In", "In", "In", "As", "As", "As", "As", "As", "As", "In", "Nb", "Nb", "Nb", "Nb", "Nb", "Nb", "Nb", "Nb", "Nb", "Nb", "B", "B", "B", "B", "B", "B", "B", "B", "B", "B", "B", "B", "B", "B", "B", "B", "B", "B", "B", "B", "B", "B", "B", "B", "Nb", "Nb", "Nb", "Nb", "Nb", "Nb", "Nb", "Nb", "Nb", "Nb", "Nb", "Nb", "B", "B", "B", "B", "B", "B", "B", "B", "B", "B", "B", "B", "B", "B", "B", "B", "B", "B", "B", "B", "B", "B", "B", "B", "Nb", "Nb", "Nb", "Nb", "Nb", "Nb", "Nb", "Nb", "Nb", "Nb", "Nb", "Nb", "B", "B", "B", "B", "B", "B", "B", "B", "B", "B", "B", "B", "B", "B", "B", "B", "B", "B", "B", "B", "B", "B", "B", "B", "Nb", "Nb", "Nb", "Nb", "Nb", "Nb", "Nb", "Nb", "Nb", "Nb", "Nb", "Nb"], "cartesian_positions_angstrom": [[-1.282, 7.4, -16.7], [-7.981, 5.489, -16.677], [-5.106, 4.78, -16.687], [-6.287, 5.978, -16.671], [-4.152, 8.106, -16.671], [-2.972, 6.911, -16.674], [-2.276, 4.077, -16.63], [-2.749, 2.383, -16.616], [-0.585, 4.544, -16.614], [0.634, 3.325, -16.593], [-1.532, 1.16, -16.585], [-0.101, 6.218, -16.617], [0.159, 1.626, -16.575], [2.318, 3.791, -16.559], [-5.776, 7.6, -16.589], [-7.009, 8.817, -16.555], [-3.488, 5.294, -16.606], [-9.439, 11.22, -16.528], [-9.178, 6.668, -16.548], [-8.695, 8.331, -16.532], [-6.536, 10.491, -16.533], [-11.596, 9.054, -16.519], [-7.756, 11.701, -16.517], [-9.921, 9.534, -16.514], [-2.452, 8.599, -15.188], [-1.067, 2.87, -15.084], [1.07, 5.04, -15.028], [-5.241, 9.246, -14.972], [-3.974, 3.616, -14.993], [-1.82, 5.77, -14.979], [-8.231, 10.019, -14.929], [-7.398, 7.098, -14.947], [1.779, 2.13, -14.927], [3.966, 4.289, -14.898], [-10.369, 7.81, -14.88], [-5.459, 5.621, -13.45], [-3.617, 7.227, -13.373], [-0.048, 6.2, -12.918], [-0.066, 1.864, -12.882], [-8.908, 6.532, -12.873], [-7.925, 11.65, -12.82], [-2.245, 3.637, -12.607], [-6.747, 9.163, -12.522], [2.172, 4.026, -12.514], [-10.193, 9.291, -12.471], [-6.752, 6.174, -11.185], [-2.151, 6.526, -11.218], [-6.562, 8.505, -9.99], [-2.188, 4.184, -10.01], [-10.737, 9.651, -9.912], [2.227, 3.525, -9.909], [-2.199, 8.51, -9.613], [-12.911, 8.682, -8.494], [0.028, 4.229, -8.497], [-8.686, 8.769, -8.424], [-4.245, 4.281, -8.31], [-4.466, 8.638, -8.31], [-0.028, 2.142, -6.904], [-8.681, 6.556, -6.932], [-8.582, 10.88, -6.886], [0.026, 6.38, -6.925], [-4.33, 6.462, -6.856], [-6.478, 10.797, -5.344], [-2.16, 6.478, -5.344], [-6.478, 6.478, -5.344], [2.16, 2.16, -5.344], [-2.16, 2.16, -5.344], [-10.797, 8.638, -3.818], [-6.478, 4.319, -3.818], [-6.478, 8.638, -3.818], [2.16, 4.319, -3.818], [-2.16, 4.319, -3.818], [-4.319, 8.638, -2.29], [0.0, 4.319, -2.29], [-4.319, 4.319, -2.29], [-8.638, 8.638, -2.29], [0.0, 0.0, -2.29], [-8.638, 6.478, -0.764], [0.0, 6.478, -0.764], [-4.319, 6.478, -0.764], [-8.638, 10.797, -0.764], [0.0, 2.16, -0.764], [-2.16, 6.478, 0.764], [2.16, 2.16, 0.764], [-2.16, 2.16, 0.764], [-6.478, 6.478, 0.764], [-6.478, 10.797, 0.764], [-6.478, 4.319, 2.29], [2.16, 4.319, 2.29], [-2.16, 4.319, 2.29], [-6.478, 8.638, 2.29], [-10.797, 8.638, 2.29], [0.0, 4.319, 3.818], [-8.638, 8.638, 3.818], [0.0, 0.0, 3.818], [-4.319, 4.319, 3.818], [-4.319, 8.638, 3.818], [0.0, 6.478, 5.344], [-8.638, 10.797, 5.344], [0.0, 2.16, 5.344], [-4.319, 6.478, 5.344], [-8.638, 6.478, 5.344], [2.124, 2.197, 6.794], [-6.495, 6.499, 6.893], [-6.437, 10.782, 6.811], [-2.152, 2.255, 6.894], [-2.174, 6.365, 6.92], [-10.563, 8.688, 8.212], [-2.534, 8.609, 8.339], [2.191, 4.318, 8.382], [-6.321, 8.728, 8.464], [-1.94, 4.235, 8.629], [-4.457, 4.23, 9.221], [-8.432, 12.544, 9.542], [-8.48, 8.976, 9.922], [-4.455, 8.749, 10.467], [1.098, 4.574, 10.754], [-4.145, 6.031, 11.187], [-0.802, 6.83, 11.221], [-7.133, 6.673, 11.221], [-10.16, 7.295, 11.237], [0.373, 1.53, 11.286], [-8.848, 10.961, 11.937], [-1.849, 3.549, 12.088], [-5.454, 7.254, 13.153], [-11.282, 8.644, 13.185], [-2.525, 6.456, 13.169], [-8.399, 8.034, 13.187], [-4.673, 4.313, 13.172], [-3.33, 9.408, 13.227], [-6.284, 10.139, 13.255], [0.363, 5.744, 13.279], [3.193, 5.044, 13.292], [1.101, 2.909, 13.297], [-0.665, 2.452, 14.822], [-3.015, 4.795, 14.796], [-5.92, 5.549, 14.78], [-2.085, 8.182, 14.782], [-7.148, 6.77, 14.792], [-8.832, 6.282, 14.805], [-3.768, 7.691, 14.793], [-4.996, 8.912, 14.809], [-4.244, 6.022, 14.806], [-3.509, 3.144, 14.83], [-9.563, 9.16, 14.855], [-1.361, 5.286, 14.833], [-7.917, 9.666, 14.846], [2.746, 3.351, 14.877], [-0.164, 4.093, 14.864], [-2.31, 1.952, 14.865], [-10.732, 10.342, 14.882], [-6.683, 8.437, 14.833], [-8.574, 12.507, 14.89], [-7.402, 11.316, 14.879], [-10.039, 7.479, 14.871], [-0.878, 6.978, 14.858], [0.544, 1.233, 14.929], [1.527, 4.572, 14.942], [-6.177, 10.1, 16.548], [-3.291, 9.387, 16.503], [-8.336, 7.946, 16.547], [-5.453, 7.226, 16.522], [-2.576, 6.508, 16.53], [0.304, 5.796, 16.57], [3.189, 5.075, 16.59], [-4.729, 4.356, 16.525], [-1.854, 3.635, 16.564], [1.025, 2.908, 16.591], [-9.054, 10.822, 16.603], [-11.21, 8.665, 16.606], [-10.007, 7.46, 18.32], [-7.131, 6.742, 18.296], [-7.848, 9.619, 18.316], [-4.969, 8.902, 18.297], [-2.098, 8.192, 18.294], [-3.543, 3.161, 18.308], [-0.662, 2.44, 18.321], [-4.258, 6.032, 18.3], [-1.384, 5.319, 18.308], [1.496, 4.6, 18.328], [-8.576, 12.509, 18.332], [-10.735, 10.35, 18.333], [-8.801, 6.255, 18.3], [-5.928, 5.542, 18.295], [-6.642, 8.414, 18.305], [-3.767, 7.702, 18.296], [-0.896, 6.992, 18.309], [-2.337, 1.957, 18.32], [0.545, 1.231, 18.337], [-3.055, 4.832, 18.304], [-0.179, 4.115, 18.32], [2.702, 3.392, 18.33], [-7.365, 11.297, 18.324], [-9.524, 9.138, 18.324], [-6.161, 10.096, 20.053], [-3.283, 9.378, 20.054], [-8.32, 7.937, 20.053], [-5.443, 7.218, 20.055], [-2.574, 6.509, 20.063], [0.296, 5.8, 20.066], [3.175, 5.081, 20.065], [-4.734, 4.35, 20.062], [-1.863, 3.64, 20.065], [1.016, 2.922, 20.064], [-9.05, 10.828, 20.056], [-11.21, 8.668, 20.062], [-10.006, 7.464, 21.788], [-7.125, 6.739, 21.805], [-7.849, 9.625, 21.788], [-4.966, 8.898, 21.804], [-2.093, 8.182, 21.826], [-3.541, 3.153, 21.834], [-0.669, 2.446, 21.816], [-4.252, 6.022, 21.828], [-1.381, 5.312, 21.834], [1.492, 4.603, 21.82], [-8.581, 12.517, 21.793], [-10.739, 10.36, 21.793], [-8.798, 6.254, 21.798], [-5.922, 5.534, 21.823], [-6.641, 8.415, 21.802], [-3.763, 7.694, 21.822], [-0.89, 6.981, 21.834], [-2.34, 1.956, 21.824], [0.538, 1.241, 21.8], [-3.05, 4.821, 21.834], [-0.18, 4.115, 21.824], [2.7, 3.398, 21.801], [-7.368, 11.303, 21.786], [-9.526, 9.146, 21.786], [-6.168, 10.113, 23.528], [-3.289, 9.38, 23.576], [-8.336, 7.944, 23.531], [-5.449, 7.222, 23.58], [-2.566, 6.492, 23.606], [0.305, 5.784, 23.614], [3.183, 5.091, 23.562], [-4.725, 4.332, 23.608], [-1.856, 3.626, 23.616], [1.014, 2.92, 23.563], [-9.052, 10.836, 23.529], [-11.211, 8.676, 23.497]]}, "structure_relaxed_in_r2scan": {"lattice_angstrom": [[4.319, 4.319, 0.0], [-12.957, 8.638, 0.0], [-6.587, 2.223, 41.913]], "species": ["B", "B", "B", "B", "B", "B", "B", "B", "B", "B", "B", "B", "B", "B", "B", "B", "B", "B", "B", "B", "B", "B", "B", "B", "Nb", "Nb", "Nb", "Nb", "Nb", "Nb", "Nb", "Nb", "Nb", "Nb", "Nb", "As", "As", "As", "As", "As", "As", "In", "In", "In", "In", "In", "In", "As", "As", "As", "As", "As", "In", "In", "In", "In", "In", "As", "As", "As", "As", "As", "In", "In", "In", "In", "In", "As", "As", "As", "As", "As", "In", "In", "In", "In", "In", "As", "As", "As", "As", "As", "In", "In", "In", "In", "In", "As", "As", "As", "As", "As", "In", "In", "In", "In", "In", "As", "As", "As", "As", "As", "In", "In", "In", "In", "In", "As", "As", "As", "As", "As", "In", "In", "In", "In", "In", "As", "As", "As", "As", "As", "As", "In", "Nb", "Nb", "Nb", "Nb", "Nb", "Nb", "Nb", "Nb", "Nb", "Nb", "B", "B", "B", "B", "B", "B", "B", "B", "B", "B", "B", "B", "B", "B", "B", "B", "B", "B", "B", "B", "B", "B", "B", "B", "Nb", "Nb", "Nb", "Nb", "Nb", "Nb", "Nb", "Nb", "Nb", "Nb", "Nb", "Nb", "B", "B", "B", "B", "B", "B", "B", "B", "B", "B", "B", "B", "B", "B", "B", "B", "B", "B", "B", "B", "B", "B", "B", "B", "Nb", "Nb", "Nb", "Nb", "Nb", "Nb", "Nb", "Nb", "Nb", "Nb", "Nb", "Nb", "B", "B", "B", "B", "B", "B", "B", "B", "B", "B", "B", "B", "B", "B", "B", "B", "B", "B", "B", "B", "B", "B", "B", "B", "Nb", "Nb", "Nb", "Nb", "Nb", "Nb", "Nb", "Nb", "Nb", "Nb", "Nb", "Nb"], "cartesian_positions_angstrom": [[-1.273, 7.424, -16.728], [-7.988, 5.507, -16.708], [-5.096, 4.804, -16.699], [-6.292, 6.001, -16.685], [-4.16, 8.122, -16.68], [-2.97, 6.925, -16.692], [-2.258, 4.09, -16.678], [-2.726, 2.404, -16.676], [-0.561, 4.554, -16.682], [0.65, 3.342, -16.65], [-1.52, 1.184, -16.649], [-0.08, 6.242, -16.678], [0.17, 1.654, -16.644], [2.327, 3.808, -16.62], [-5.799, 7.638, -16.636], [-7.023, 8.84, -16.626], [-3.46, 5.289, -16.641], [-9.44, 11.24, -16.596], [-9.195, 6.69, -16.618], [-8.712, 8.362, -16.607], [-6.552, 10.513, -16.603], [-11.599, 9.085, -16.6], [-7.76, 11.718, -16.601], [-9.922, 9.56, -16.586], [-2.448, 8.616, -15.191], [-1.036, 2.884, -15.093], [1.088, 5.076, -15.054], [-5.267, 9.287, -15.013], [-3.962, 3.62, -15.002], [-1.77, 5.781, -15.005], [-8.244, 10.044, -14.962], [-7.444, 7.14, -14.982], [1.769, 2.143, -14.919], [3.982, 4.301, -14.925], [-10.393, 7.825, -14.916], [-5.557, 5.827, -13.416], [-3.462, 7.067, -13.319], [-0.084, 6.244, -12.912], [-0.11, 1.842, -12.876], [-8.895, 6.516, -12.882], [-7.941, 11.639, -12.834], [-2.258, 3.74, -12.651], [-6.768, 9.065, -12.592], [2.085, 4.003, -12.558], [-10.162, 9.357, -12.522], [-6.799, 6.168, -11.12], [-2.084, 6.551, -11.103], [-6.566, 8.556, -10.008], [-2.176, 4.149, -10.018], [-10.746, 9.636, -9.935], [2.217, 3.51, -9.931], [-2.183, 8.538, -9.496], [-12.909, 8.676, -8.529], [0.031, 4.201, -8.5], [-8.684, 8.791, -8.435], [-4.194, 4.284, -8.293], [-4.498, 8.646, -8.311], [-0.031, 2.121, -6.885], [-8.682, 6.572, -6.918], [-8.584, 10.897, -6.868], [0.03, 6.365, -6.91], [-4.327, 6.469, -6.834], [-6.478, 10.797, -5.344], [-2.16, 6.478, -5.344], [-6.478, 6.478, -5.344], [2.16, 2.16, -5.344], [-2.16, 2.16, -5.344], [-10.797, 8.638, -3.818], [-6.478, 4.319, -3.818], [-6.478, 8.638, -3.818], [2.16, 4.319, -3.818], [-2.16, 4.319, -3.818], [-4.319, 8.638, -2.29], [0.0, 4.319, -2.29], [-4.319, 4.319, -2.29], [-8.638, 8.638, -2.29], [0.0, 0.0, -2.29], [-8.638, 6.478, -0.764], [0.0, 6.478, -0.764], [-4.319, 6.478, -0.764], [-8.638, 10.797, -0.764], [0.0, 2.16, -0.764], [-2.16, 6.478, 0.764], [2.16, 2.16, 0.764], [-2.16, 2.16, 0.764], [-6.478, 6.478, 0.764], [-6.478, 10.797, 0.764], [-6.478, 4.319, 2.29], [2.16, 4.319, 2.29], [-2.16, 4.319, 2.29], [-6.478, 8.638, 2.29], [-10.797, 8.638, 2.29], [0.0, 4.319, 3.818], [-8.638, 8.638, 3.818], [0.0, 0.0, 3.818], [-4.319, 4.319, 3.818], [-4.319, 8.638, 3.818], [0.0, 6.478, 5.344], [-8.638, 10.797, 5.344], [0.0, 2.16, 5.344], [-4.319, 6.478, 5.344], [-8.638, 6.478, 5.344], [2.124, 2.21, 6.822], [-6.489, 6.437, 6.904], [-6.442, 10.702, 6.805], [-2.14, 2.236, 6.935], [-2.178, 6.389, 6.946], [-10.542, 8.633, 8.105], [-2.564, 8.61, 8.383], [2.236, 4.29, 8.455], [-6.303, 8.658, 8.452], [-1.938, 4.257, 8.606], [-4.459, 4.25, 9.239], [-8.333, 12.498, 9.552], [-8.524, 8.782, 9.842], [-4.618, 8.771, 10.609], [1.391, 4.545, 10.932], [-4.057, 6.019, 11.237], [-0.764, 6.852, 11.242], [-7.089, 6.612, 11.223], [-10.344, 7.199, 11.232], [0.388, 1.45, 11.326], [-8.872, 10.446, 11.954], [-1.81, 3.6, 12.222], [-5.462, 7.232, 13.211], [-11.224, 8.732, 13.311], [-2.519, 6.468, 13.259], [-8.413, 8.021, 13.2], [-4.658, 4.327, 13.241], [-3.33, 9.432, 13.278], [-6.301, 10.145, 13.304], [0.324, 5.802, 13.32], [3.182, 5.116, 13.363], [1.008, 2.922, 13.369], [-0.686, 2.477, 14.908], [-3.036, 4.825, 14.891], [-5.93, 5.562, 14.879], [-2.095, 8.2, 14.873], [-7.156, 6.765, 14.878], [-8.838, 6.28, 14.876], [-3.778, 7.706, 14.872], [-5.0, 8.913, 14.881], [-4.254, 6.04, 14.9], [-3.533, 3.172, 14.917], [-9.559, 9.17, 14.918], [-1.377, 5.324, 14.923], [-7.905, 9.659, 14.913], [2.718, 3.391, 14.899], [-0.177, 4.127, 14.947], [-2.338, 1.968, 14.949], [-10.732, 10.375, 14.914], [-6.692, 8.437, 14.889], [-8.591, 12.523, 14.911], [-7.413, 11.325, 14.907], [-10.033, 7.481, 14.937], [-0.888, 7.002, 14.945], [0.526, 1.263, 14.991], [1.504, 4.602, 14.996], [-6.19, 10.107, 16.637], [-3.302, 9.4, 16.608], [-8.352, 7.95, 16.648], [-5.467, 7.248, 16.636], [-2.587, 6.526, 16.64], [0.294, 5.806, 16.685], [3.18, 5.087, 16.682], [-4.738, 4.377, 16.641], [-1.869, 3.652, 16.642], [1.017, 2.929, 16.677], [-9.064, 10.844, 16.638], [-11.221, 8.689, 16.661], [-10.021, 7.476, 18.347], [-7.14, 6.757, 18.341], [-7.863, 9.639, 18.35], [-4.984, 8.917, 18.348], [-2.108, 8.206, 18.35], [-3.551, 3.172, 18.367], [-0.667, 2.451, 18.373], [-4.266, 6.047, 18.36], [-1.389, 5.334, 18.367], [1.491, 4.613, 18.378], [-8.58, 12.524, 18.368], [-10.744, 10.363, 18.365], [-8.818, 6.273, 18.347], [-5.943, 5.561, 18.348], [-6.66, 8.434, 18.355], [-3.785, 7.723, 18.349], [-0.906, 7.009, 18.361], [-2.349, 1.971, 18.378], [0.532, 1.246, 18.367], [-3.064, 4.848, 18.36], [-0.188, 4.132, 18.376], [2.693, 3.405, 18.37], [-7.38, 11.316, 18.354], [-9.542, 9.157, 18.357], [-6.184, 10.121, 20.072], [-3.301, 9.394, 20.076], [-8.342, 7.959, 20.068], [-5.46, 7.24, 20.084], [-2.586, 6.523, 20.096], [0.291, 5.806, 20.118], [3.175, 5.088, 20.099], [-4.747, 4.365, 20.09], [-1.867, 3.649, 20.094], [1.015, 2.925, 20.099], [-9.068, 10.845, 20.068], [-11.225, 8.681, 20.079], [-10.019, 7.484, 21.79], [-7.134, 6.76, 21.799], [-7.86, 9.642, 21.8], [-4.974, 8.918, 21.801], [-2.102, 8.2, 21.813], [-3.546, 3.164, 21.832], [-0.673, 2.452, 21.818], [-4.26, 6.04, 21.816], [-1.389, 5.321, 21.83], [1.491, 4.608, 21.821], [-8.586, 12.527, 21.8], [-10.744, 10.37, 21.804], [-8.814, 6.278, 21.787], [-5.936, 5.558, 21.816], [-6.659, 8.44, 21.79], [-3.776, 7.718, 21.816], [-0.905, 6.999, 21.825], [-2.35, 1.968, 21.823], [0.53, 1.25, 21.809], [-3.063, 4.839, 21.827], [-0.193, 4.127, 21.824], [2.692, 3.408, 21.814], [-7.384, 11.322, 21.792], [-9.54, 9.165, 21.794], [-6.175, 10.128, 23.482], [-3.297, 9.408, 23.508], [-8.345, 7.96, 23.497], [-5.453, 7.242, 23.518], [-2.584, 6.518, 23.529], [0.288, 5.799, 23.561], [3.18, 5.092, 23.518], [-4.739, 4.353, 23.537], [-1.87, 3.633, 23.556], [1.015, 2.931, 23.517], [-9.062, 10.849, 23.508], [-11.223, 8.688, 23.5]]}}, {"contact_face": "(10-11)", "contact_strains_percent": [4.0, -3.4], "area_angstrom2": 93.3, "formula": "As46B84In40Nb42", "electron_barrier_eV": -0.57, "hole_barrier_eV": 0.82, "interface_energy_J_per_m2": 1.6, "k_mesh": [4, 2, 1], "largest_force_eV_per_angstrom": 0.053, "relaxation_settled": true, "thickest_mixed_layer_angstrom": 0.0, "contact_atoms": 126, "contact_atoms_over_3.6_angstrom_from_the_semiconductors": 84, "structure_from_the_learned_potential": {"lattice_angstrom": [[4.319, 4.319, 0.0], [-12.957, 8.638, 0.0], [3.258, -5.707, 38.708]], "species": ["B", "B", "B", "B", "B", "B", "B", "Nb", "Nb", "Nb", "Nb", "Nb", "Nb", "Nb", "B", "B", "B", "B", "B", "B", "B", "B", "B", "B", "B", "B", "B", "B", "Nb", "Nb", "Nb", "Nb", "Nb", "Nb", "Nb", "B", "B", "B", "B", "B", "B", "B", "As", "As", "As", "As", "In", "In", "In", "In", "In", "As", "As", "As", "As", "As", "In", "In", "In", "In", "In", "As", "As", "As", "As", "As", "In", "In", "In", "In", "In", "As", "As", "As", "As", "As", "In", "In", "In", "In", "In", "As", "As", "As", "As", "As", "In", "In", "In", "In", "In", "As", "As", "As", "As", "As", "In", "In", "In", "In", "In", "As", "As", "As", "As", "As", "In", "In", "In", "In", "In", "As", "As", "As", "As", "As", "In", "In", "In", "In", "In", "As", "As", "As", "As", "As", "As", "As", "B", "B", "B", "B", "B", "B", "B", "Nb", "Nb", "Nb", "Nb", "Nb", "Nb", "Nb", "B", "B", "B", "B", "B", "B", "B", "B", "B", "B", "B", "B", "B", "B", "Nb", "Nb", "Nb", "Nb", "Nb", "Nb", "Nb", "B", "B", "B", "B", "B", "B", "B", "B", "B", "B", "B", "B", "B", "B", "Nb", "Nb", "Nb", "Nb", "Nb", "Nb", "Nb", "B", "B", "B", "B", "B", "B", "B", "B", "B", "B", "B", "B", "B", "B", "Nb", "Nb", "Nb", "Nb", "Nb", "Nb", "Nb", "B", "B", "B", "B", "B", "B", "B"], "cartesian_positions_angstrom": [[0.564, 2.844, -17.044], [-9.306, 11.475, -17.041], [-7.453, 7.147, -17.015], [-1.293, 7.152, -17.007], [-10.542, 7.143, -17.003], [-2.521, 2.832, -16.996], [-4.379, 7.144, -16.985], [-10.715, 9.59, -16.712], [-2.699, 5.271, -16.673], [-5.784, 5.259, -16.662], [-0.839, 0.961, -16.664], [-7.618, 9.578, -16.642], [0.399, 5.276, -16.643], [-4.546, 9.588, -16.633], [2.064, 3.424, -16.343], [-7.811, 12.032, -16.323], [-9.037, 7.708, -16.311], [-1.017, 3.404, -16.313], [-4.108, 3.396, -16.301], [-2.892, 7.716, -16.293], [-5.947, 7.714, -16.284], [-9.13, 8.81, -14.858], [-1.101, 4.506, -14.845], [-12.187, 8.804, -14.849], [2.0, 4.493, -14.815], [-6.03, 8.786, -14.779], [-2.94, 8.784, -14.765], [-4.178, 4.502, -14.763], [0.59, 2.639, -14.71], [-9.346, 11.276, -14.696], [-7.457, 6.941, -14.674], [-1.308, 6.982, -14.659], [-6.237, 11.299, -14.604], [-2.527, 2.675, -14.597], [-4.37, 6.902, -14.583], [-10.685, 9.374, -14.325], [-2.651, 5.066, -14.282], [-5.752, 5.047, -14.27], [-7.612, 9.287, -14.166], [0.428, 4.976, -14.167], [-0.787, 0.649, -14.177], [-4.514, 9.279, -14.126], [-7.952, 10.55, -12.619], [-0.672, 1.912, -12.604], [0.113, 6.202, -12.58], [-8.767, 6.262, -12.563], [-10.808, 10.767, -11.98], [-2.698, 6.556, -11.89], [-5.975, 6.425, -11.866], [-2.42, 2.164, -10.668], [-6.271, 10.777, -10.641], [-6.451, 4.326, -10.179], [-2.246, 4.614, -9.922], [-10.75, 8.919, -9.91], [2.102, 4.023, -9.874], [-6.393, 8.332, -9.841], [-4.184, 8.606, -8.432], [-4.422, 4.356, -8.43], [4.311, 4.322, -8.416], [-0.077, 4.319, -8.361], [-8.578, 8.634, -8.347], [-0.037, 2.145, -6.879], [-8.64, 6.444, -6.89], [-8.605, 10.813, -6.878], [0.001, 6.509, -6.899], [-4.309, 6.479, -6.867], [-6.478, 10.797, -5.344], [-2.16, 6.478, -5.344], [-6.478, 6.478, -5.344], [2.16, 2.16, -5.344], [-2.16, 2.16, -5.344], [-10.797, 8.638, -3.818], [-6.478, 4.319, -3.818], [-6.478, 8.638, -3.818], [2.16, 4.319, -3.818], [-2.16, 4.319, -3.818], [-4.319, 8.638, -2.29], [0.0, 4.319, -2.29], [-4.319, 4.319, -2.29], [-8.638, 8.638, -2.29], [0.0, 0.0, -2.29], [-8.638, 6.478, -0.764], [0.0, 6.478, -0.764], [-4.319, 6.478, -0.764], [-8.638, 10.797, -0.764], [0.0, 2.16, -0.764], [-2.16, 6.478, 0.764], [2.16, 2.16, 0.764], [-2.16, 2.16, 0.764], [-6.478, 6.478, 0.764], [-6.478, 10.797, 0.764], [-6.478, 4.319, 2.29], [2.16, 4.319, 2.29], [-2.16, 4.319, 2.29], [-6.478, 8.638, 2.29], [-10.797, 8.638, 2.29], [0.0, 4.319, 3.818], [-8.638, 8.638, 3.818], [0.0, 0.0, 3.818], [-4.319, 4.319, 3.818], [-4.319, 8.638, 3.818], [0.0, 6.478, 5.344], [-8.638, 10.797, 5.344], [0.0, 2.16, 5.344], [-4.319, 6.478, 5.344], [-8.638, 6.478, 5.344], [2.158, 2.158, 6.834], [-6.476, 6.465, 6.839], [-6.479, 10.821, 6.856], [-2.164, 2.152, 6.841], [-2.154, 6.532, 6.856], [-2.174, 4.339, 8.358], [-6.481, 8.63, 8.366], [2.119, 4.302, 8.386], [-10.814, 8.675, 8.427], [-6.457, 4.358, 8.452], [-8.626, 8.577, 9.915], [-0.056, 4.22, 9.921], [-8.689, 12.89, 9.941], [-4.352, 8.526, 9.956], [-4.261, 4.293, 9.986], [-0.932, 2.123, 11.56], [-3.099, 6.534, 11.554], [-8.019, 10.782, 11.572], [-9.016, 6.435, 11.587], [0.146, 6.412, 11.594], [-6.056, 6.58, 11.595], [1.9, 2.294, 11.612], [-6.175, 7.788, 13.267], [1.84, 3.475, 13.28], [-3.115, 7.756, 13.298], [-1.222, 3.439, 13.314], [-9.261, 7.754, 13.328], [-8.049, 12.068, 13.337], [-4.336, 3.421, 13.33], [-6.326, 10.166, 13.698], [1.719, 5.845, 13.719], [-1.389, 5.82, 13.716], [-4.476, 5.801, 13.74], [-9.419, 10.13, 13.749], [-7.539, 5.816, 13.748], [0.485, 1.49, 13.768], [-2.807, 3.957, 13.891], [-10.838, 8.269, 13.911], [-1.585, 8.264, 13.912], [-7.747, 8.288, 13.916], [0.278, 3.976, 13.934], [3.354, 3.966, 13.942], [-4.669, 8.29, 13.934], [0.204, 5.056, 15.391], [-7.819, 9.368, 15.393], [-4.742, 9.371, 15.391], [-2.884, 5.041, 15.396], [-1.037, 0.729, 15.414], [-5.972, 5.036, 15.405], [-10.908, 9.354, 15.419], [-6.151, 7.494, 15.738], [1.87, 3.176, 15.754], [-3.068, 7.492, 15.744], [-4.298, 3.178, 15.746], [-9.236, 7.498, 15.748], [-1.212, 3.183, 15.754], [-8.004, 11.814, 15.76], [-6.322, 9.933, 16.095], [-1.384, 5.612, 16.099], [1.701, 5.616, 16.107], [-4.47, 5.605, 16.106], [-9.407, 9.925, 16.116], [-7.556, 5.609, 16.11], [0.464, 1.289, 16.128], [-2.706, 2.42, 17.503], [-6.41, 11.057, 17.497], [0.374, 2.42, 17.51], [-1.47, 6.738, 17.494], [-7.644, 6.741, 17.492], [-9.498, 11.056, 17.506], [-4.559, 6.739, 17.491], [0.201, 4.862, 17.853], [-7.82, 9.179, 17.85], [3.282, 4.858, 17.859], [-2.881, 4.86, 17.85], [-4.737, 9.18, 17.841], [-10.906, 9.175, 17.862], [-5.966, 4.858, 17.845], [-1.208, 2.97, 18.213], [-9.229, 7.29, 18.203], [1.875, 2.967, 18.213], [-4.288, 2.968, 18.206], [-6.143, 7.29, 18.196], [-7.996, 11.606, 18.209], [-3.055, 7.287, 18.194], [-1.294, 4.08, 19.608], [-9.312, 8.402, 19.604], [1.788, 4.079, 19.603], [-4.371, 4.08, 19.6], [-6.231, 8.405, 19.59], [-12.403, 8.4, 19.601], [-3.141, 8.404, 19.577], [-2.698, 2.192, 19.962], [-6.407, 10.84, 19.946], [0.378, 2.19, 19.963], [-1.465, 6.514, 19.946], [-7.635, 6.518, 19.933], [-9.491, 10.835, 19.953], [-4.548, 6.519, 19.933], [0.207, 4.626, 20.31], [-7.813, 8.954, 20.308], [3.286, 4.629, 20.312], [-2.874, 4.628, 20.313], [-4.729, 8.954, 20.283], [-10.898, 8.948, 20.31], [-5.954, 4.63, 20.288]]}, "structure_relaxed_in_r2scan": {"lattice_angstrom": [[4.319, 4.319, 0.0], [-12.957, 8.638, 0.0], [3.302, -5.689, 38.654]], "species": ["B", "B", "B", "B", "B", "B", "B", "Nb", "Nb", "Nb", "Nb", "Nb", "Nb", "Nb", "B", "B", "B", "B", "B", "B", "B", "B", "B", "B", "B", "B", "B", "B", "Nb", "Nb", "Nb", "Nb", "Nb", "Nb", "Nb", "B", "B", "B", "B", "B", "B", "B", "As", "As", "As", "As", "In", "In", "In", "In", "In", "As", "As", "As", "As", "As", "In", "In", "In", "In", "In", "As", "As", "As", "As", "As", "In", "In", "In", "In", "In", "As", "As", "As", "As", "As", "In", "In", "In", "In", "In", "As", "As", "As", "As", "As", "In", "In", "In", "In", "In", "As", "As", "As", "As", "As", "In", "In", "In", "In", "In", "As", "As", "As", "As", "As", "In", "In", "In", "In", "In", "As", "As", "As", "As", "As", "In", "In", "In", "In", "In", "As", "As", "As", "As", "As", "As", "As", "B", "B", "B", "B", "B", "B", "B", "Nb", "Nb", "Nb", "Nb", "Nb", "Nb", "Nb", "B", "B", "B", "B", "B", "B", "B", "B", "B", "B", "B", "B", "B", "B", "Nb", "Nb", "Nb", "Nb", "Nb", "Nb", "Nb", "B", "B", "B", "B", "B", "B", "B", "B", "B", "B", "B", "B", "B", "B", "Nb", "Nb", "Nb", "Nb", "Nb", "Nb", "Nb", "B", "B", "B", "B", "B", "B", "B", "B", "B", "B", "B", "B", "B", "B", "Nb", "Nb", "Nb", "Nb", "Nb", "Nb", "Nb", "B", "B", "B", "B", "B", "B", "B"], "cartesian_positions_angstrom": [[0.552, 2.884, -17.029], [-9.32, 11.506, -17.023], [-7.462, 7.178, -16.996], [-1.307, 7.187, -16.988], [-10.554, 7.166, -16.968], [-2.538, 2.858, -16.964], [-4.391, 7.181, -16.977], [-10.736, 9.641, -16.685], [-2.718, 5.318, -16.652], [-5.795, 5.308, -16.644], [-0.845, 0.996, -16.638], [-7.64, 9.607, -16.626], [0.386, 5.301, -16.63], [-4.558, 9.619, -16.611], [2.054, 3.465, -16.333], [-7.823, 12.07, -16.306], [-9.045, 7.739, -16.293], [-1.028, 3.439, -16.304], [-4.123, 3.439, -16.283], [-2.904, 7.759, -16.285], [-5.956, 7.752, -16.277], [-9.122, 8.85, -14.859], [-1.101, 4.556, -14.842], [-12.186, 8.853, -14.857], [2.001, 4.534, -14.807], [-6.027, 8.817, -14.774], [-2.938, 8.817, -14.764], [-4.176, 4.551, -14.753], [0.552, 2.732, -14.706], [-9.339, 11.346, -14.686], [-7.472, 7.01, -14.66], [-1.308, 7.037, -14.648], [-6.247, 11.362, -14.573], [-2.544, 2.75, -14.579], [-4.374, 6.963, -14.577], [-10.68, 9.408, -14.321], [-2.653, 5.107, -14.283], [-5.75, 5.091, -14.273], [-7.608, 9.314, -14.161], [0.433, 5.016, -14.165], [-0.769, 0.681, -14.172], [-4.499, 9.304, -14.125], [-7.956, 10.575, -12.608], [-0.61, 1.92, -12.574], [0.1, 6.242, -12.58], [-8.75, 6.284, -12.551], [-10.793, 10.558, -12.004], [-2.75, 6.48, -11.894], [-5.922, 6.356, -11.896], [-2.406, 2.134, -10.708], [-6.248, 10.716, -10.652], [-6.437, 4.267, -10.19], [-2.232, 4.573, -9.915], [-10.74, 8.842, -9.862], [2.1, 3.973, -9.944], [-6.401, 8.279, -9.86], [-4.181, 8.581, -8.465], [-4.411, 4.333, -8.44], [4.273, 4.295, -8.433], [-0.044, 4.291, -8.385], [-8.552, 8.611, -8.333], [-0.034, 2.124, -6.874], [-8.64, 6.412, -6.879], [-8.609, 10.802, -6.864], [0.005, 6.485, -6.892], [-4.312, 6.466, -6.861], [-6.478, 10.797, -5.344], [-2.16, 6.478, -5.344], [-6.478, 6.478, -5.344], [2.16, 2.16, -5.344], [-2.16, 2.16, -5.344], [-10.797, 8.638, -3.818], [-6.478, 4.319, -3.818], [-6.478, 8.638, -3.818], [2.16, 4.319, -3.818], [-2.16, 4.319, -3.818], [-4.319, 8.638, -2.29], [0.0, 4.319, -2.29], [-4.319, 4.319, -2.29], [-8.638, 8.638, -2.29], [0.0, 0.0, -2.29], [-8.638, 6.478, -0.764], [0.0, 6.478, -0.764], [-4.319, 6.478, -0.764], [-8.638, 10.797, -0.764], [0.0, 2.16, -0.764], [-2.16, 6.478, 0.764], [2.16, 2.16, 0.764], [-2.16, 2.16, 0.764], [-6.478, 6.478, 0.764], [-6.478, 10.797, 0.764], [-6.478, 4.319, 2.29], [2.16, 4.319, 2.29], [-2.16, 4.319, 2.29], [-6.478, 8.638, 2.29], [-10.797, 8.638, 2.29], [0.0, 4.319, 3.818], [-8.638, 8.638, 3.818], [0.0, 0.0, 3.818], [-4.319, 4.319, 3.818], [-4.319, 8.638, 3.818], [0.0, 6.478, 5.344], [-8.638, 10.797, 5.344], [0.0, 2.16, 5.344], [-4.319, 6.478, 5.344], [-8.638, 6.478, 5.344], [2.157, 2.159, 6.862], [-6.479, 6.464, 6.865], [-6.479, 10.835, 6.892], [-2.164, 2.168, 6.873], [-2.154, 6.535, 6.888], [-2.162, 4.349, 8.389], [-6.472, 8.631, 8.379], [2.133, 4.309, 8.397], [-10.832, 8.687, 8.465], [-6.471, 4.363, 8.482], [-8.618, 8.599, 9.951], [-0.024, 4.196, 9.972], [-8.709, 12.915, 10.033], [-4.365, 8.502, 10.026], [-4.266, 4.346, 10.036], [-1.018, 2.151, 11.548], [-3.058, 6.52, 11.559], [-7.985, 10.776, 11.55], [-9.056, 6.452, 11.555], [0.137, 6.433, 11.563], [-6.074, 6.562, 11.599], [1.921, 2.264, 11.617], [-6.2, 7.77, 13.282], [1.823, 3.456, 13.282], [-3.129, 7.74, 13.31], [-1.246, 3.416, 13.325], [-9.277, 7.736, 13.337], [-8.057, 12.05, 13.341], [-4.348, 3.402, 13.337], [-6.338, 10.126, 13.71], [1.702, 5.792, 13.738], [-1.4, 5.782, 13.712], [-4.476, 5.747, 13.727], [-9.425, 10.099, 13.735], [-7.551, 5.766, 13.741], [0.479, 1.439, 13.741], [-2.82, 3.932, 13.904], [-10.847, 8.246, 13.906], [-1.597, 8.239, 13.92], [-7.761, 8.263, 13.927], [0.264, 3.943, 13.94], [3.345, 3.942, 13.943], [-4.681, 8.259, 13.944], [0.199, 5.022, 15.394], [-7.825, 9.344, 15.39], [-4.746, 9.347, 15.391], [-2.889, 5.019, 15.392], [-1.039, 0.709, 15.401], [-5.975, 5.022, 15.388], [-10.91, 9.34, 15.395], [-6.156, 7.473, 15.74], [1.872, 3.154, 15.745], [-3.061, 7.469, 15.742], [-4.293, 3.149, 15.736], [-9.237, 7.47, 15.746], [-1.217, 3.151, 15.75], [-7.994, 11.79, 15.749], [-6.328, 9.917, 16.09], [-1.39, 5.596, 16.09], [1.694, 5.594, 16.104], [-4.474, 5.604, 16.084], [-9.413, 9.921, 16.094], [-7.559, 5.596, 16.096], [0.462, 1.286, 16.102], [-2.704, 2.418, 17.484], [-6.407, 11.058, 17.481], [0.383, 2.418, 17.484], [-1.467, 6.735, 17.479], [-7.639, 6.739, 17.472], [-9.492, 11.059, 17.482], [-4.553, 6.74, 17.474], [0.21, 4.856, 17.852], [-7.818, 9.178, 17.845], [3.294, 4.854, 17.85], [-2.878, 4.852, 17.848], [-4.727, 9.178, 17.838], [-10.897, 9.174, 17.855], [-5.956, 4.855, 17.837], [-1.204, 2.984, 18.187], [-9.223, 7.309, 18.177], [1.886, 2.982, 18.184], [-4.283, 2.986, 18.177], [-6.137, 7.303, 18.175], [-7.986, 11.629, 18.174], [-3.044, 7.303, 18.168], [-1.278, 4.106, 19.585], [-9.297, 8.434, 19.582], [1.809, 4.104, 19.577], [-4.358, 4.106, 19.583], [-6.214, 8.433, 19.569], [-12.384, 8.426, 19.583], [-3.121, 8.424, 19.558], [-2.686, 2.235, 19.911], [-6.39, 10.882, 19.907], [0.394, 2.235, 19.915], [-1.449, 6.548, 19.917], [-7.624, 6.564, 19.887], [-9.474, 10.879, 19.916], [-4.531, 6.558, 19.904], [0.224, 4.669, 20.284], [-7.794, 8.997, 20.28], [3.31, 4.679, 20.274], [-2.852, 4.664, 20.288], [-4.712, 9.001, 20.257], [-10.872, 8.993, 20.279], [-5.928, 4.671, 20.263]]}}], "notes_on_the_results": {"notes": ["in cells 1, 2, 3 and 4 the two interfaces together are rich in the semiconductor's anions, as the search could choose among a face's endings and add atoms; a real contact with fewer to draw on could have another barrier", "at electron barriers under 0.11 eV the Fermi level is inside r²SCAN's own conduction band, whose electrons may hold the barrier up", "the search could add or remove atoms at the chemical potentials given, as if from a reservoir, and the interface energy includes what that gained; had the two crystals been their only source, with pure elements left over, the same cells would give 2.15 J/m², or less if those elements reacted in turn"]}, "run_times": ["structure search with the learned potential PET-MAD, 6 runs (212 to 287 atoms): 752 to 1,491 s each on 16 vCPUs (AMD EPYC, Intel Xeon).", "r²SCAN relaxation in our DFT code, 2 runs (212 to 227 atoms): 377 to 412 s each on 16 vCPUs (AMD EPYC).", "r²SCAN single point in our DFT code (227 atoms): 609 s on 60 vCPUs (AMD EPYC).", "r²SCAN relaxation in our DFT code, 2 runs (234 to 242 atoms): 196 to 527 s each on 60 vCPUs (Intel Xeon).", "r²SCAN single point in our DFT code, 3 runs (212 to 242 atoms): 123 to 139 s each on 60 vCPUs (AMD EPYC, Intel Xeon)."]}